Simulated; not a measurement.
{"formula": "Cu3V4S8", "space_group": "Cm", "property": "electric field gradients and quadrupole couplings", "method": {"name": "r²SCAN", "program": "dft", "known_error": "In our tests on 74 crystals, none a known magnet or with a U, 83 quadrupole couplings lay typically 10% from the measured ones, but small ones can be far off, and in four salts with nearly degenerate d orbitals Fe's Mössbauer splittings were mostly 1.6 to 3 times too large."}, "notes": ["The gradients are for atoms at rest. Vzz is the tensor's principal value of largest size. A coupling is the size of eQVzz/h, for the isotope's tabulated quadrupole moment Q (Stone, IAEA, INDC(NDS)-0833, 2021). A site's number counts its element's sites in the structure's order.", "The gradients are those of the magnetic state, whose order, uneven filling of the orbitals or slight distortion can give a site a gradient or an asymmetry that the structure's symmetry forbids. Where it makes a site's atoms differ, the largest is given. An NQR line leaves out the hyperfine field of that order, which would split it.", "The remaining notes are on the crystal's structure and ground state.", "Without a U, r²SCAN can turn an insulating sulfide or selenide with moments into a metal, as r²SCAN did GaV₄S₈ in our tests, though most such metals had no gap in HSE06 either.", "r²SCAN can give a metal moments that are too large, or that the real one lacks, and can choose the wrong order."], "caution": "The crystal's structure or ground state is in some doubt; see the notes after the results.", "structure": {"cell": {"a": 12.193, "b": 6.906, "c": 7.264, "beta": 123.8}, "sites": [["Cu", "2a", 0, 0, 0], ["Cu", "4b", 0.2412, 0.2444, 0.0008], ["V", "2a", 0.3554, 0, 0.5824], ["V", "2a", 0.8371, 0, 0.5677], ["V", "4b", 0.1092, 0.2765, 0.561], ["S", "2a", 0.0912, 0, 0.7892], ["S", "2a", 0.1183, 0, 0.3636], ["S", "2a", 0.6056, 0, 0.3193], ["S", "2a", 0.5984, 0, 0.8072], ["S", "4b", 0.3479, 0.2494, 0.8139], ["S", "4b", 0.3691, 0.2474, 0.365]], "relaxed_in": "r²SCAN", "starting_structure": "a measured one from the Crystallography Open Database"}, "values": {"sites": {"Cu1": {"Vzz_1e21_V_per_m2": 2.17, "asymmetry": 0.69, "Vzz_axis": "along b", "isotope": "63Cu", "quadrupole_coupling_size_MHz": 11.5, "highest_NQR_line_MHz": 6.2}, "Cu2": {"Vzz_1e21_V_per_m2": 2.47, "asymmetry": 0.62, "Vzz_axis": "at 88° to its shortest bond (to S)", "isotope": "63Cu", "quadrupole_coupling_size_MHz": 13.2, "highest_NQR_line_MHz": 6.99}, "V1": {"Vzz_1e21_V_per_m2": -6.93, "asymmetry": 0.22, "isotope": "51V", "quadrupole_coupling_size_MHz": 8.71, "highest_NQR_line_MHz": 1.86}, "V2": {"Vzz_1e21_V_per_m2": -1.55, "asymmetry": 0.5, "isotope": "51V", "quadrupole_coupling_size_MHz": 1.95, "highest_NQR_line_MHz": 0.407}, "V3": {"Vzz_1e21_V_per_m2": 3.6, "asymmetry": 0.53, "isotope": "51V", "quadrupole_coupling_size_MHz": 4.52, "highest_NQR_line_MHz": 0.941}, "S1": {"Vzz_1e21_V_per_m2": -1.22, "asymmetry": 0.8, "isotope": "33S", "quadrupole_coupling_size_MHz": 2.04, "highest_NQR_line_MHz": 1.12}, "S2": {"Vzz_1e21_V_per_m2": 2.74, "asymmetry": 0.57, "isotope": "33S", "quadrupole_coupling_size_MHz": 4.6, "highest_NQR_line_MHz": 2.42}, "S3": {"Vzz_1e21_V_per_m2": -2.3, "asymmetry": 0.33, "isotope": "33S", "quadrupole_coupling_size_MHz": 3.86, "highest_NQR_line_MHz": 1.96}, "S4": {"Vzz_1e21_V_per_m2": 4.24, "asymmetry": 0.79, "isotope": "33S", "quadrupole_coupling_size_MHz": 7.12, "highest_NQR_line_MHz": 3.91}, "S5": {"Vzz_1e21_V_per_m2": 4.28, "asymmetry": 0.77, "isotope": "33S", "quadrupole_coupling_size_MHz": 7.18, "highest_NQR_line_MHz": 3.93}, "S6": {"Vzz_1e21_V_per_m2": 2.57, "asymmetry": 0.65, "isotope": "33S", "quadrupole_coupling_size_MHz": 4.31, "highest_NQR_line_MHz": 2.3}}}, "ground_state": {"method": "r²SCAN", "program": "dft", "energy_above_hull_meV_per_atom": 73, "magnetic_order": "ferromagnetic", "kind_of_order_is_decided_in_this_method": false}, "notes_on_the_results": {"notes": ["By Löwdin's projections, Cu1's d orbitals hold 9.71 electrons, and dxy + dx²−y² − (dxz + dyz)/2 − dz² is −0.04, with z along the axis of Vzz; Cu2's d orbitals hold 9.72 electrons, and dxy + dx²−y² − (dxz + dyz)/2 − dz² is −0.03, with z along the axis of Vzz. These counts move charge from anions to cations, so they compare only between sites with like neighbours, and to about 0.03 electron. A positive imbalance makes Vzz more positive, but uneven p orbitals, which aren't counted, often outweigh it.", "At V1, V2, V3, S1, S2, S3, S4, S5 and S6, a coarser mesh of k-points may change the gradient by up to a quarter, or by 0.04 × 10²¹ V/m² where it is small.", "The remaining notes are on the crystal's structure and ground state.", "Its volume ends 6% larger than in the measured structure from which it began, which is beyond the usual error.", "The magnetic order is undecided, since the lowest states are too close to rank with confidence."]}, "run_times": {"this_property": ["r²SCAN single point with electric field gradients, 2 runs (15 atoms, spin-polarised): 2.6 min (7×7×7 k-mesh) and 4.6 min (9×9×9 k-mesh) on 16 vCPUs (AMD EPYC).", "r²SCAN single point (15 atoms, 384 k-points, spin-polarised): 2.3 min on 16 vCPUs (AMD EPYC).", "Together these used 2.6 vCPU-hours."]}}